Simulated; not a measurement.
{"formula": "BiNiTaO6", "space_group": "P4_2nm", "property": "lattice thermal conductivity", "of": {"temperature_K": 300}, "method": {"name": "the phonons' Boltzmann equation with three-phonon, four-phonon and isotope scattering but none by spins, and wave-like tunnelling between branches, on forces from r²SCAN+U", "program": "The DFT code, phono3py 4.13 and FourPhonon 1.3, with our own scripts for the force constants", "known_error": "In our test of r²SCAN near 300 K on 44 crystals that are bonded in three dimensions, it lay typically 13% above single crystals' measured values and 50% above polycrystals', and one in ten was off by a factor of 2. None of those was a metal or a magnet, or held hydrogen."}, "notes": ["The crystal is taken as perfectly ordered, and any mixing of its elements on one kind of site, as in a solid solution, would usually lower the conductivity, and greatly if their masses differ widely.", "The conductivity is a mean over directions, for the perfect lattice as it is at 0 K, whether or not that survives to this temperature.", "The force constants were fitted to the forces in 40 randomly displaced supercells, with Born charges found by perturbation theory with PBEsol+U, on the crystal as relaxed in that, with a U of 6.2 eV on Ni.", "The strongest bonds set the cubic forces' share, which says little of a loosely held atom.", "The carriers' medians are weighted by the heat that each mode carries, and that of the free path needn't be the product of the other two. These medians follow whichever modes still carry the heat, so more scattering can raise them.", "Branches are counted from the lowest at each wavevector.", "The phonons' mesh has 405 wavevectors, and a listed mode's share of the heat is that of all its equivalent wavevectors together. The modes nearest Γ also stand for the longer waves that the mesh misses, so their shares, and those of the lowest frequencies, depend on the mesh.", "Tunnelling between branches is in the conductivity, and is left out of the shares of the heat and of the medians.", "The heat capacity and the diffusivity too are the vibrations' alone.", "Wavevectors q are in the reciprocal axes of the conventional cell.", "The vibrations are calculated without spin–orbit coupling, which can shift them with such heavy atoms.", "The remaining notes are on the crystal's structure and ground state.", "In our tests on oxides of divalent Mn or Ni, the gap in r²SCAN with a U was mostly too narrow, by up to 1.8 eV.", "r²SCAN+U can choose the wrong magnetic order, or give one to a crystal that really has none."], "structure": {"cell": {"a": 4.785, "c": 9.419}, "sites": [["Bi", "2a", 0, 0, 0], ["Ni", "2a", 0, 0, 0.3305], ["Ta", "2a", 0, 0, 0.6623], ["O", "4c", 0.1908, 0.1908, 0.5063], ["O", "4c", 0.1938, 0.1938, 0.8244], ["O", "4c", 0.2036, 0.2036, 0.1674]], "relaxed_in": "r²SCAN+U (U = 2.4 eV on Ni)", "starting_structure": "a calculated one from the Alexandria database"}, "values": {"conductivity_W_per_m_K": 8.1, "conductivity_by_axis_W_per_m_K": {"a": 8.4, "b": 8.4, "c": 7.5}, "isotopically_pure_conductivity_W_per_m_K": 8.2, "conductivity_in_100_nm_grains_W_per_m_K": 5.2, "conductivity_by_axis_within_one_100_nm_grain_W_per_m_K": {"a": 5.7, "b": 5.7, "c": 4.3}, "frequency_below_which_heat_is_carried_in_100_nm_grains_cm-1": {"50%": 77, "90%": 246}, "percent_of_heat_by_the_lowest_three_branches_in_100_nm_grains": 48, "lattice_thermal_diffusivity_mm2_per_s": 3.0, "isochoric_heat_capacity_MJ_per_m3_K": 2.69, "heat_carriers": {"median_free_path_nm": 39, "median_speed_km_per_s": 2.7, "median_lifetime_ps": 12, "percent_of_heat_capacity_that_carries_half_the_heat": 1.1}, "frequency_below_which_heat_is_carried_cm-1": {"50%": 61, "90%": 181}, "percent_of_heat_by_frequency_cm-1": {"0 to 50": 43, "50 to 100": 35, "100 to 150": 9, "150 to 200": 4, "200 to 250": 3, "250 to 300": 3, "over 300": 3}, "percent_of_heat_by_branch": {"1": 25, "2": 17, "3": 20, "4": 7, "5": 12, "6": 2, "7 to 54": 17}, "modes_that_carry_the_most_heat": [{"branch": 3, "at": "q = (1/9, 0, 0)", "equivalent_wavevectors": 4, "frequency_cm-1": 39, "speed_km_per_s": 5.0, "lifetime_ps": 41, "percent_of_heat": 4.8}, {"branch": 3, "at": "q = (0, 0, 1/5)", "equivalent_wavevectors": 2, "frequency_cm-1": 46, "speed_km_per_s": 6.3, "lifetime_ps": 54, "percent_of_heat": 4.5}, {"branch": 1, "at": "q = (1/9, 0, 0)", "equivalent_wavevectors": 4, "frequency_cm-1": 23, "speed_km_per_s": 2.8, "lifetime_ps": 110, "percent_of_heat": 4.1}, {"branch": 1, "at": "q = (1/9, 0, 1/5)", "equivalent_wavevectors": 8, "frequency_cm-1": 31, "speed_km_per_s": 2.8, "lifetime_ps": 66, "percent_of_heat": 4.0}, {"branch": 2, "at": "q = (1/9, 0, 1/5)", "equivalent_wavevectors": 8, "frequency_cm-1": 39, "speed_km_per_s": 3.7, "lifetime_ps": 27, "percent_of_heat": 2.8}, {"branch": 1, "at": "q = (1/9, 1/9, 1/5)", "equivalent_wavevectors": 8, "frequency_cm-1": 30, "speed_km_per_s": 2.2, "lifetime_ps": 69, "percent_of_heat": 2.4}, {"branch": 2, "at": "q = (1/9, 0, 0)", "equivalent_wavevectors": 4, "frequency_cm-1": 34, "speed_km_per_s": 4.3, "lifetime_ps": 27, "percent_of_heat": 2.3}, {"branch": 2, "at": "q = (0, 0, 1/5)", "equivalent_wavevectors": 2, "frequency_cm-1": 20, "speed_km_per_s": 2.7, "lifetime_ps": 140, "percent_of_heat": 2.2}], "heat_capacity_weighted_anharmonic_linewidth_percent_of_frequency": 1.8, "cubic_forces_at_classical_thermal_displacements_percent_of_harmonic": 15, "four_phonon_percent_of_heat_carrying_phonons_scattering": 5, "tunnelling_percent_of_conductivity": 5}, "ground_state": {"method": "r²SCAN+U", "program": "dft", "energy_above_hull_meV_per_atom": 60, "magnetic_order": "antiferromagnetic"}, "notes_on_the_results": {"notes": ["The forces are those of the antiferromagnetic state that was calculated, at 0 K. Its spins then have less symmetry than the crystal, so the fit averages the force constants over their domains, and misses the harmonic forces by 1.0%. Heat that the spins carry is left out, and so is their scattering of phonons. That scattering would lower the lattice's part, above all where the spins are disordered. In our test at 300 K, MnF₂, MnO and MnTe, and NiO and Fe₂O₃ with a U, came out at 0.7 to 1.4 times their measured conductivities, but Cr₂O₃ at 3.4 times.", "The conductivity would be 6% higher without four-phonon scattering, and 1% higher in the relaxation-time approximation.", "Our own correction for the longest sound waves, which phono3py's mesh samples poorly, gives 14% of the conductivity.", "The grains' walls are taken to scatter every phonon. The conductivity in grains includes 0.43 W/(m K) of tunnelling, which was calculated again with the walls' scattering added to the modes' widths. The values by axis within one grain include tunnelling.", "Tunnelling isn't calculated again for the mean values without four-phonon scattering and with one isotope of each element, but is held at 0.42 W/(m K).", "By the fitted force constants, the lowest optical mode at Γ is 56 cm⁻¹, moving the atoms mostly perpendicular to c, with 50% of its kinetic energy on Bi and 46% on Ta; and the lowest mode of the waves that double the cell, at Z, is 42 cm⁻¹, moving the atoms mostly perpendicular to c, with 43% of its kinetic energy on Ta, 41% on Bi and 10% on O. A mode can be low because its atoms are heavy, so these shares needn't show which atom is held most loosely.", "A separate calculation of its harmonic spectrum, by frozen waves, found no imaginary mode at its own wavevectors."]}, "run_times": {"this_property": ["Drawing of randomly displaced supercells: 3 s on 4 vCPUs (AMD EPYC).", "r²SCAN+U single point, 44 runs (spin-polarised): from 62 s (144 atoms, 4 k-points) to 4.8 min (180 atoms, 9 k-points) on 16 vCPUs (AMD EPYC), summing to 76 min.", "PBEsol+U single point (36 atoms, 24 k-points, spin-polarised): 47 s on 4 vCPUs (AMD EPYC).", "PBEsol+U single point (36 atoms, 90 k-points, spin-polarised): 32 s on 16 vCPUs (AMD EPYC).", "PBEsol+U relaxation (36 atoms, 24 k-points, spin-polarised, 5 steps): 22 s on 16 vCPUs (AMD EPYC).", "PBEsol+U single point with band energies, 3 runs (36 atoms, 90 k-points, spin-polarised): from 39 s (bands at 10 k-points) to 76 s (bands at 74 k-points) on 16 vCPUs (AMD EPYC), summing to 2.6 min.", "PBEsol+U DFPT permittivity and Born charges with their ground state (36 atoms, 60 k-points, further k-points of its own for the field's response, spin-polarised): 2.9 min on 16 vCPUs (AMD EPYC).", "phono3py and FourPhonon, phonon Boltzmann transport with three-phonon scattering and randomly sampled four-phonon processes, after a fit of force constants to given forces (18 atoms, 405 three-phonon q-points): 2.7 min on 16 vCPUs (AMD EPYC).", "Together these used 23 vCPU-hours."]}}